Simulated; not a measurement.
{"formula": "Sc2RhAl3", "space_group": "R-3m", "property": "relaxed structure and formation energy", "method": {"name": "r²SCAN", "program": "dft", "known_error": "On alloys and other crystals with few anions or none in our tests, it missed measured formation enthalpies by 0.05 eV per atom and volumes by 1.5% on average. Its competing phases and elements may have used any of our builds. Put on one zero, their energies agreed within 0.13 meV per atom in nine of ten, but about one magnetic run in fifty ended in another state."}, "notes": ["A learned potential took the relaxation's first steps, and DFT finished it. No distortion of lower symmetry was looked for, except any that an order of spins or orbitals brings, so the crystal may be unstable against one.", "The hull is built from a list of measured and predicted phases of these elements, in the same method. Most of those were relaxed by a learned potential and then loosely by DFT, which in a few left the potential's cell as it was.", "In our tests the cohesive energies of 22 transition metals missed by 0.4 eV per atom on average, and a compound carries its elements' errors in proportion.", "The states at the Fermi level are averaged over about 0.1 eV.", "The formation energy is relative to hcp Sc (ferromagnetic in r²SCAN, unlike the real metal; the moments lower that metal by about 40 meV per Sc atom), fcc Rh and fcc Al."], "values": {"formation_energy_eV_per_atom": -0.789, "energy_above_hull_meV_per_atom": 29, "cohesive_energy_eV_per_atom": 4.83, "band_gap_eV": 0.0, "states_at_fermi_level_per_eV_per_atom": 0.59, "unenhanced_sommerfeld_coefficient_mJ_per_K2_per_mol_of_atoms": 1.4, "density_g_per_cm3": 4.43, "volume_Å3_per_atom": 17.1, "magnetic_order": "none", "dimensions_of_bonding": 3, "is_polar": false, "nearest_neighbours_Å": {"Rh–Al": 2.61, "Sc–Al": 3.03}, "neighbours": {"Sc": "9 Al (3 at 3.03 and 6 at 3.09 Å), 3 Rh at 3.10 Å and 4 Sc (1 at 3.19 and 3 at 3.23 Å)", "Rh": "6 Al at 2.61 Å and 6 Sc at 3.10 Å [icosahedron]", "Al": "2 Rh at 2.61 Å, 4 Al at 2.65 Å and 6 Sc (2 at 3.03 and 4 at 3.09 Å) [icosahedron]"}, "lowest_mixture_of_other_formulas": [{"formula": "Sc6Rh5Al7", "space_group": "P6_3/mcm", "share_of_atoms": 0.6, "formation_energy_eV_per_atom": -0.96, "structure_is_by_analogy": true}, {"formula": "ScAl2", "space_group": "Fd-3m", "share_of_atoms": 0.4, "formation_energy_eV_per_atom": -0.53, "structure_is_from": "the Materials Project"}], "energy_above_that_mixture_meV_per_atom": -1}, "structure": {"cell": {"a": 5.3, "c": 12.653}, "sites": [["Sc", "6c", 0, 0, 0.3738], ["Rh", "3a", 0, 0, 0], ["Al", "9d", 0.5, 0, 0.5]], "relaxed_in": "r²SCAN", "before_relaxation": {"source": "a calculated one, made by putting other elements into a structure from the Materials Project or the Crystallography Open Database and relaxing it with the learned potential PET-OMat", "space_group": "R-3m", "cell": {"a": 5.33, "c": 12.684}, "sites": [["Sc", "6c", 0, 0, 0.3738], ["Rh", "3a", 0, 0, 0], ["Al", "9d", 0.5, 0, 0.5]]}}, "notes_on_the_results": {"notes": ["The crystal lies 29 meV per atom above another structure of this formula, one from OQMD in space group P6_3/mmc. That structure has a formation energy of −0.818 eV per atom and 17.1 Å³ per atom, and is listed with 12 atoms in its primitive cell. On its own mesh of k-points, that structure's gap is zero in r²SCAN.", "No lower state came from starting with parallel or opposed spins. The first, coarse run had moments, which died in the relaxation."]}, "run_times": {"relaxation_and_ground_state": ["The learned potential PET-MAD, first guess at the structure, which DFT may not use (6 atoms): 11 s on 4 vCPUs (Intel Xeon).", "r²SCAN single point, 12 runs: from 4 s (6 atoms, 7×7×7 k-mesh, light settings) to 24 s (12 atoms, 200 k-points, spin-polarised, light settings) on 4 vCPUs, summing to 2.5 min.", "r²SCAN relaxation, 2 runs (6 atoms, 7×7×7 k-mesh, spin-polarised): 11 s (5 steps) and 55 s (4 steps) on 4 vCPUs (AMD EPYC).", "r²SCAN single point with band energies (6 atoms, 448 k-points, bands at 247 k-points): 22 s on 4 vCPUs (Intel Xeon Platinum 8124M).", "Together these used 17 vCPU-minutes."]}}